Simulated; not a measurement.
{"formula": "MgNb2O6", "space_group": "Pbcn", "property": "point defect", "of": {"defect": "Ti on Nb's site"}, "method": {"name": "HSE06 supercell at one k-point, with the atoms relaxed from where r²SCAN left them after a search in PBEsol, and corrected for its size, with r²SCAN's changes of energy in a larger supercell of 288 atoms", "program": "VASP 6.6.1, with our DFT code for the band gap and the permittivities, and pydefect 0.10.1 for the correction", "known_error": "Only two deep acceptors' levels were checked, which were 0.06 and 0.13 eV deeper than measured; those tests had no larger supercell and no relaxation in the hybrid."}, "notes": ["Charges from +3 to −1 were calculated, in a supercell of 144 atoms whose images lie 11.4 Å apart. There, at one mean-value k-point, away from Γ, VASP relaxed 48 defect structures with PBEsol, and then, with r²SCAN, the best at each charge that the defect held. A relaxation stops, often at its first step in the second functional, once it is predicted to gain under 4 meV more in the first or 8 meV in the second, and that gain is counted. One that runs out of steps may have up to 50 meV left. The size correction (after Kumagai and Oba) uses a static permittivity of 14 to 32 by axis.", "Where Ti has a partly filled d or f shell, its levels are less sure, since its starting structures and spins come from semilocal functionals, and a hybrid too can misplace such a shell.", "This Ti has no valence electron left to give once the defect's charge is −1, so at +1 and +3 the further holes are on the host's atoms. Only the nearest neighbours are listed, so longer bonds may be left out.", "The remaining notes are on the crystal's structure and ground state.", "In a wide-gap oxide of Ti, V, Nb, Ta, Mo or W, the gap in r²SCAN is typically 0 to 15% below the measured edge of absorption, by our tests."], "caution": "Some of these results are doubtful; see the notes after them.", "values": {"host_band_gap_eV": 5.31, "stable_charges": [3, 1, -1], "further_charges_may_be_stable": true, "transition_levels": [{"charges": "+3/+1", "above_valence_band_eV": 0.83, "below_conduction_band_eV": 4.48}, {"charges": "+1/-1", "above_valence_band_eV": 1.4, "below_conduction_band_eV": 3.91}]}, "structure": {"cell": {"a": 14.218, "b": 5.716, "c": 5.028}, "sites": [["Mg", "4c", 0, 0.1655, 0.25], ["Nb", "8d", 0.1597, 0.3161, 0.748], ["O", "8d", 0.0793, 0.1154, 0.5904], ["O", "8d", 0.0958, 0.3948, 0.0714], ["O", "8d", 0.2444, 0.375, 0.4202]], "relaxed_in": "r²SCAN", "starting_structure": "a measured one from the Crystallography Open Database"}, "ground_state": {"method": "r²SCAN", "program": "our DFT code", "energy_above_hull_meV_per_atom": 0, "magnetic_order": "none"}, "notes_on_the_results": {"notes": ["VASP then relaxed the perfect cell and five of the defect's structures in HSE06, on the same lattice. The perfect cell's atoms moved by up to 0.03 Å, which gained 0.37 eV, and the defect's structures were given the same moves beforehand. The valence-band top is the perfect cell's highest level, moved by r²SCAN's step from its k-point to the true top. The gap of 5.31 eV is HSE06's by our DFT code on r²SCAN's structure, plus the 0.11 eV by which relaxing widened it at the cell's k-point.", "With r²SCAN, VASP also relaxed the states that are stable or nearly so in a larger supercell, of 288 atoms whose images lie 15.2 Å apart, and corrected them likewise. That changed their energies by −0.03 eV at +3, −0.04 eV at +2, −0.04 eV at +1, −0.01 eV at 0 and −0.02 eV at −1. HSE06 wasn't run in that cell, and its energies at those charges are given the same changes.", "As the Fermi level rises through the gap, the defect's charge goes from +3 to +1, then −1. (+3/+1) lies 0.83 eV above the valence-band top and 4.48 eV below the conduction-band bottom. It takes more than one electron at once, but there the charge +2 lies 0.07 eV higher, so near that a negative U isn't shown. (+1/−1) lies 1.40 eV above the valence-band top and 3.91 eV below the conduction-band bottom. It takes more than one electron at once (negative U), and there the charge 0 lies 0.41 eV higher.", "Counting from the valence-band top, the study from r²SCAN's energies, in HSE06's gap of 5.20 eV on r²SCAN's structure, has (+3/+2) at 0.70 eV; (+2/+1) at 0.79 eV; (+1/−1) at 1.26 eV.", "At a charge of −1, it has 5 O at 1.74 to 2.06 Å, where Nb had 5 O at 1.79 to 2.07 Å. At a charge of +1, it has 6 O at 1.82 to 2.15 Å, where Nb had 5 O at 1.79 to 2.07 Å, and lies 0.4 Å off the site, and one O atom has moved 1.1 Å off its site, and two O have formed a bond of 1.45 Å. At a charge of +3, it has 5 O at 1.82 to 2.10 Å, where Nb had 5 O at 1.79 to 2.07 Å (of which 1 O is now 2.25 Å away), and lies 0.6 Å off the site, and one O atom has moved 1.7 Å off its site, and two O have formed a bond of 1.42 Å.", "The defect's own relaxation in HSE06 gained 0.08 eV at +3, 0.13 eV at +2, 0.02 eV at +1, 0.02 eV at 0 and 0.01 eV at −1.", "The following capture's numbers are only for information, and aren't settled, since one of its two states isn't counted as stable. At a charge of 0 the defect can capture an electron from the conduction-band bottom, which frees 4.32 eV. The atoms then move, by 2.7 amu^½ Å in mass-weighted distance, and give 1.42 eV to phonons, so the emission peaks at 2.90 eV. Of that relaxation, 0.29 eV is the correction for the cell's size, mostly for the ions' polarisation beyond it. The motion and its forces are only those within the cell. By the forces that set off that motion, the phonons' mean energy is 58 meV, and so the Huang–Rhys factor is 25. That makes the band 0.68 eV wide at half its height in the cold, and 0.75 eV at 300 K. The two states' parabolas cross 1.5 eV up, which is the classical barrier to capture without light. Any error in HSE06's gap passes into these energies. This capture is at the level (0/−1), 0.98 eV above the valence-band top and 4.32 eV below the conduction-band bottom. That isn't among the levels above, since the state at a charge of 0 misses being stable by 0.41 eV where it comes nearest. In that state, with one unpaired electron and 74% of the atoms' spin on one O, it has 5 O at 1.73 to 2.11 Å, where Nb had 5 O at 1.79 to 2.07 Å.", "In the study in r²SCAN, the last hole at a charge of +3 is bound hardly more deeply, if at all, than one that traps itself in the perfect crystal, which gains 0.61 eV with its self-interaction avoided. So it may belong or pass to the host, and that charge may not be stable. In such a compound of Nb, HSE06's gap may be too wide as well as too narrow, and the levels' depths err with it."]}, "run_times": {"this_property": ["Our DFT code, r²SCAN single point (36 atoms, 24 k-points): 10 s on 4 vCPUs (AMD EPYC 9R45).", "Our DFT code, HSE06 single point with band energies (36 atoms, 18 k-points, bands at 6 k-points): 3.7 min on 16 vCPUs (AMD EPYC).", "Our DFT code, r²SCAN single point with band energies (36 atoms, 50 k-points, bands at 4 k-points): 7 s on 16 vCPUs (AMD EPYC).", "Our DFT code, r²SCAN DFPT Γ-point phonons, permittivity and Born charges with their ground state (36 atoms, 24 k-points, further k-points of its own for the field's response): 1.8 min on 16 vCPUs (Intel Xeon).", "pydefect, finite-size charge corrections, 58 runs: 2 to 5 s each on 4 vCPUs, summing to 2.7 min.", "Its runs, timed or not, include those on the perfect crystal, and the semilocal search for the defect's structures."]}}